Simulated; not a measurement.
{"formula": "Ag2Al2TeS3", "space_group": "C2", "property": "Seebeck coefficient against doping and temperature", "of": {"carriers": "holes"}, "method": {"name": "Boltzmann equation at a constant relaxation time, on HSE06's bands with spin–orbit coupling, as our own script fitted them to its levels and r²SCAN's", "program": "The DFT code and BoltzTraP2 26.3.1", "known_error": "In our only tests with gaps over 1 eV in r²SCAN, on three oxides and TiCoSb, whose gaps reach 2.2 eV, it fell short of all 14 measured coefficients, typically by a third."}, "notes": ["BoltzTraP2 interpolated the bands from 498 k-points that symmetry leaves distinct, and misses further points near the edges by about 2 meV.", "Each mass is that of one parabolic band with as many holes and the same conductivity or Seebeck coefficient.", "The values without an axis are for grains of all orientations side by side. In so low a symmetry the axes are the conductivity's principal ones, which are found anew at each doping and temperature.", "While one sign of carrier conducts, the coefficient depends on how the relaxation time changes with energy, and not on its length. The second set of values has scattering in proportion to the density of states, which in doped crystals missed measurements by more, nearly always falling short, and sometimes had the wrong sign.", "Doping only moves the Fermi level in the static crystal's bands, which is crude at 10²¹ per cm³. Phonon drag and polarons are left out, and whether the crystal can be so doped or so heated isn't calculated.", "The remaining notes are on the crystal's structure and ground state.", "r²SCAN puts Cu's and Ag's filled d levels too high, so such a compound's gap is typically 0.6 to 1.1 eV too narrow, and can close."], "caution": "Some of these results are doubtful; see the notes after them.", "structure": {"cell": {"a": 12.043, "b": 5.796, "c": 6.028, "beta": 117.45}, "sites": [["Ag", "4c", 0.1412, 0, 0.8708], ["Al", "4c", 0.1313, 0.544, 0.3967], ["Te", "2a", 0, 0.3008, 0], ["S", "2b", 0, 0.7446, 0.5], ["S", "4c", 0.2496, 0.2874, 0.6989]], "relaxed_in": "r²SCAN", "starting_structure": "a calculated one from the Open Quantum Materials Database"}, "values": {"net_doping_per_cm3": [1e+18, 1e+19, 1e+20, 1e+21], "seebeck_coefficient_microvolt_per_K": {"300 K": [715, 517, 322, 141], "600 K": [782, 584, 386, 188], "900 K": [809, 611, 412, 213]}, "seebeck_coefficient_with_scattering_by_density_of_states_microvolt_per_K": {"300 K": [590, 394, 209, 81], "600 K": [730, 532, 337, 162], "900 K": [797, 599, 402, 215]}, "seebeck_coefficient_by_axis_microvolt_per_K": {"best conducting": {"300 K": [705, 507, 312, 130], "600 K": [772, 574, 376, 178], "900 K": [797, 598, 400, 200]}, "second": {"300 K": [717, 519, 325, 148], "600 K": [787, 589, 390, 193], "900 K": [815, 616, 418, 218]}, "third": {"300 K": [733, 535, 339, 154], "600 K": [794, 596, 397, 199], "900 K": [823, 625, 426, 227]}}, "conductivity_over_relaxation_time_1e18_per_ohm_m_s": {"300 K": [0.012, 0.12, 1.2, 10], "600 K": [0.0082, 0.082, 0.81, 7.3], "900 K": [0.0063, 0.063, 0.62, 5.8]}, "conductivity_over_relaxation_time_by_axis_1e18_per_ohm_m_s": {"best conducting": {"300 K": [0.018, 0.18, 1.8, 14], "600 K": [0.011, 0.11, 1.1, 9.6], "900 K": [0.008, 0.08, 0.79, 7.2]}, "second": {"300 K": [0.011, 0.11, 1.1, 9.0], "600 K": [0.0075, 0.075, 0.74, 6.8], "900 K": [0.0059, 0.059, 0.59, 5.5]}, "third": {"300 K": [0.0082, 0.082, 0.81, 7.3], "600 K": [0.0061, 0.061, 0.61, 5.6], "900 K": [0.005, 0.049, 0.49, 4.6]}}, "fermi_level_below_the_valence_band_top_eV": {"300 K": [-0.14, -0.08, -0.02, 0.05], "600 K": [-0.36, -0.24, -0.12, 0.01], "900 K": [-0.59, -0.41, -0.23, -0.04]}, "conductivity_mass_in_electron_masses": {"300 K": [2.3, 2.3, 2.3, 2.8], "600 K": [3.4, 3.4, 3.5, 3.8], "900 K": [4.5, 4.5, 4.5, 4.9]}, "seebeck_mass_in_electron_masses": {"300 K": [5.6, 5.6, 5.6, 5.6], "600 K": [4.7, 4.7, 4.6, 4.3], "900 K": [3.8, 3.8, 3.8, 3.6]}, "highest_power_factor_over_relaxation_time_1e10_W_per_m_K2_s": {"300 K": 21, "600 K": 26, "900 K": 26}, "doping_at_that_power_factor_per_cm3": {"300 K": 7e+20, "600 K": 1e+21, "900 K": 1e+21}, "seebeck_coefficient_at_that_power_factor_microvolt_per_K": {"300 K": 169, "600 K": 191, "900 K": 213}, "gap_of_these_bands_eV": 2.52}, "ground_state": {"method": "r²SCAN", "program": "dft", "energy_above_hull_meV_per_atom": 49, "magnetic_order": "none"}, "notes_on_the_results": {"notes": ["The bands are r²SCAN's, corrected by a fit to HSE06's own levels at 52 k-points. Near the edges the fit misses a point that is left out of it by about 3 meV, on average.", "The bands have a gap of 2.52 eV, against a gap of 2.01 eV in r²SCAN with spin–orbit coupling.", "Within 0.3 eV of their top, the valence bands have maxima at a point near k = (0.75, 0, −0.38) (2 valleys, in one spin–orbit branch), at a point near k = (0.64, 0, 0.35) (2 valleys, in one spin–orbit branch, 0.02 eV lower), at a point near k = (0.33, 0.33, 0.26) (4 valleys, in one spin–orbit branch, 0.03 eV lower), at the zone-boundary point k = (0.5, 0.5, −0.5) (2 valleys, in one spin–orbit branch, 0.04 eV lower) and further off at other points. Here k is in the reciprocal axes of the conventional cell. Valleys with a barrier of under 15 meV between them count as one. Where the coupling parts the spins, a valley that is named for a point may lie beside it.", "The highest power factor is sought among the dopings of 10¹⁷ to 10²¹ per cm³ that give the coefficient the carriers' own sign, and leave the Fermi level within 0.5 eV of the gap. At 900 K it is still rising at one of those limits."]}, "run_times": {"this_property": ["r²SCAN+SOC single point with band energies, 7 runs (8 atoms, 60 k-points): from 12 s (bands at 10 k-points) to 2.8 min (bands at 150 k-points) on 16 vCPUs, summing to 5.2 min.", "Gaussian-process model of a hybrid's correction to the bands, 3 runs: 3 to 4 s each on 4 vCPUs (Intel Xeon), summing to 11 s.", "HSE06+SOC single point with band energies, 2 runs (8 atoms, 3×3×3 k-mesh, light settings): 2.3 min (bands at 19 k-points) and 3.3 min (bands at 23 k-points) on 16 vCPUs (AMD EPYC).", "BoltzTraP2, band interpolation and Boltzmann transport (8 atoms, 12 bands, 498 irreducible k-points): 7 s on 4 vCPUs (Intel Xeon).", "BoltzTraP2, band interpolation and search for valleys (8 atoms, 12 bands, 498 irreducible k-points): 4 s on 4 vCPUs (Intel Xeon).", "Together these used 2.9 vCPU-hours."]}}